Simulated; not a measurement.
{"formula": "CdSbS2Cl", "space_group": "Pnma", "property": "band gap under pressure", "method": {"name": "r²SCAN, from cells of slightly less and more volume with the shape and atoms relaxed, at 0 K", "program": "dft", "known_error": "In our tests of r²SCAN on nine mostly stiff crystals without moments, the gap's dE/d ln V was on average 1.0 eV from the measured one and its dE/dP 7 meV per GPa, though a soft crystal's error per GPa can be many times that."}, "notes": ["The slopes leave out spin–orbit coupling, which can change them.", "The remaining notes are on the crystal's structure and ground state.", "The gap in r²SCAN is typically 20 to 30% too narrow, by our tests."], "structure": {"cell": {"a": 9.689, "b": 3.923, "c": 12.589}, "sites": [["Cd", "4c", -0.0029, 0.25, 0.2321], ["Sb", "4c", 0.316, 0.25, 0.9654], ["S", "4c", 0.0516, 0.25, 0.6104], ["S", "4c", 0.2392, 0.25, 0.3324], ["Cl", "4c", 0.431, 0.25, 0.6084]], "relaxed_in": "r²SCAN", "starting_structure": "a measured one from the Crystallography Open Database"}, "values": {"gap_slope_with_pressure_meV_per_GPa": 40.8, "gap_slope_with_log_volume_eV": -1.41, "least_direct_gap_slope_with_log_volume_eV": -1.86, "hydrostatic_bulk_modulus_GPa": 34.5}, "ground_state": {"method": "r²SCAN", "program": "dft", "energy_above_hull_meV_per_atom": 0, "band_gap_eV": 1.97, "band_gap_with_spin_orbit_eV": 1.91, "magnetic_order": "none"}, "notes_on_the_results": {"notes": ["With 2% less and more volume (steps of 0.02 in ln V), and the shape and atoms relaxed, the pressure changes by +0.75 and −0.63 GPa, which is a bulk modulus of 34.5 GPa. Each 1% of volume changes a by 0.39%, b by 0.12% and c by 0.49%.", "The r²SCAN gap changes by +28 meV when squeezed and by −28 meV when stretched, so dE/d ln V is −1.41 eV and dE/dP is 40.8 meV per GPa.", "The least direct gap changes by +36 meV when squeezed and by −38 meV when stretched, so its dE/d ln V is −1.86 eV and its dE/dP is 53.9 meV per GPa."]}, "run_times": {"this_property": ["r²SCAN relaxation in a fixed cell, 6 runs (20 atoms, 84 k-points): from 13 s (1 step) to 32 s (7 steps) on 16 vCPUs (AMD EPYC), summing to 2.5 min.", "r²SCAN single point with band energies, 3 runs (20 atoms, 20 k-points, bands at 30 k-points): 11 to 13 s each on 16 vCPUs (AMD EPYC), summing to 36 s.", "Together these used 50 vCPU-minutes."]}}